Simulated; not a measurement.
{"formula": "YbSiN2", "space_group": "P2_1/c", "property": "spin–orbit splittings at the band edges", "method": {"name": "r²SCAN with spin–orbit coupling", "program": "dft", "known_error": "In our tests on 11 semiconductors with no atom heavier than tellurium, r²SCAN's split-off energies were typically 5% under the measured ones (in Carrier and Wei, arXiv:cond-mat/0403409), while its gaps are usually too narrow, and its spin splittings have had only one test against measurement (Sakano et al., arXiv:1205.3005)."}, "notes": ["The bands, and so the gap, were made self-consistent with spin–orbit coupling, with no atom moved.", "The crystal has an inversion, which with time reversal keeps every level twofold, so no band's spins are split.", "Coordinates of k are in the reciprocal axes of the conventional cell.", "The remaining notes are on the crystal's structure and ground state.", "r²SCAN binds trivalent Yb too weakly, by about 0.6 eV for each Yb atom beyond its usual error, and divalent YbCl₂ by 0.4, in our tests against measurement.", "r²SCAN puts ytterbium's filled 4f states too high, so the real gap may be much wider than r²SCAN's.", "With spin–orbit coupling a gap in r²SCAN is usually too narrow, so it needn't be nearer the real one than the gap without."], "structure": {"cell": {"a": 5.567, "b": 7.211, "c": 5.359, "beta": 111.35}, "sites": [["Yb", "4e", 0.1548, 0.0922, 0.3204], ["Si", "4e", 0.4007, 0.6425, 0.404], ["N", "4e", 0.2712, 0.0782, 0.9338], ["N", "4e", 0.308, 0.6831, 0.0659]], "relaxed_in": "r²SCAN", "starting_structure": "a guess, made by putting other elements into another crystal's structure, and relaxing or resizing it with learned potentials"}, "values": {"r²SCAN_gap_without_the_coupling_eV": 0.91, "r²SCAN_gap_with_the_coupling_eV": 0.52, "valence_top_at": "near k = (0.28, 0, 0.03)", "conduction_bottom_at": "Γ", "valence_spin_splitting_meV": 0, "valence_spin_splitting_coefficient_α_eV_Å": 0, "conduction_spin_splitting_meV": 0, "conduction_spin_splitting_coefficient_α_eV_Å": 0}, "ground_state": {"method": "r²SCAN", "program": "dft", "energy_above_hull_meV_per_atom": 86, "magnetic_order": "none"}, "notes_on_the_results": {"notes": ["Without the coupling, neither edge is a threefold level that lies clear of the other bands, so no split-off energy is given."]}, "run_times": {"this_property": ["r²SCAN+SOC single point with band energies (16 atoms, 72 k-points, with a search for the band edges over many further k-points): 19 s on 16 vCPUs (Intel Xeon)."]}}